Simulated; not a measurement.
{"formula": "Sr2GaTeSe5", "space_group": "Cmc2_1", "property": "Bader charges", "method": {"name": "r²SCAN+rVV10, with Bader's analysis of the density", "program": "our DFT code", "known_error": "In our tests on over 100 crystals, our DFT code's and VASP's mean charges of an element differed by 0.01 e in the median, and by about 0.3 e at most, in perchlorates, where our DFT code's match a calculation with all the electrons."}, "notes": ["Sites are numbered by element in the order of the structure's list, and are given only where an element's atoms differ by 0.05 e or more.", "A Bader charge is not an oxidation state: in a salt it's usually smaller, and in an alloy it also counts how the atoms share the space.", "Our own script averages the atoms' charges, and gives any maximum of the density on a bond between two like atoms of a non-metal or metalloid to those atoms.", "Electrons between the atoms, as in an electride, count as an atom's unless the density has a maximum there.", "The values leave out spin–orbit coupling."], "values": {"mean_charges_e": {"Sr": 1.53, "Ga": 1.0, "Te": 0.66, "Se": -0.94}, "charges_of_unlike_sites_e": {"Se1": -0.86, "Se2": -0.69, "Se3": -1.03, "Se4": -0.99, "Se5": -1.16}, "mean_basin_volumes_Å3": {"Sr": 19.6, "Ga": 14.9, "Te": 25.5, "Se": 33.1}}, "structure": {"cell": {"a": 4.361, "b": 17.752, "c": 12.653}, "sites": [["Sr", "4a", 0, 0.107, 0], ["Sr", "4a", 0, 0.1302, 0.3586], ["Ga", "4a", 0, 0.4395, 0.2701], ["Te", "4a", 0, 0.2104, 0.6477], ["Se", "4a", 0, 0.0359, 0.6697], ["Se", "4a", 0, 0.2867, 0.0301], ["Se", "4a", 0, 0.3147, 0.3435], ["Se", "4a", 0, 0.3557, 0.6785], ["Se", "4a", 0, 0.4856, 0.926]], "relaxed_in": "r²SCAN+rVV10", "starting_structure": "a calculated one from the Alexandria database"}, "ground_state": {"method": "r²SCAN+rVV10", "program": "our DFT code", "energy_above_hull_meV_per_atom": 92, "magnetic_order": "none"}, "run_times": {"this_property": ["Our DFT code, r²SCAN+rVV10 single point with Bader charges (18 atoms, 180 k-points): 57 s on 16 vCPUs (Intel Xeon)."]}}